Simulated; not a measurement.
{"formula": "La2Ag2Sn3", "space_group": "Cmcm", "property": "plasma frequency and Fermi velocity", "method": {"name": "r²SCAN", "program": "The DFT code and BoltzTraP2 26.3.1", "known_error": "In our tests on 28 metals, its plasma frequencies missed the measured ones by 13% in the median and were mostly too high, most of all in the magnets Fe and FeSn, at 1.7 and 2.6 times the measured."}, "notes": ["BoltzTraP2 interpolated the bands from 1820 irreducible k-points. The sums over the Fermi surface are at 300 K, without spin–orbit coupling. The plasma frequency is Drude's, unscreened. All electrons are taken to have one mean free path λ, which isn't calculated. Correlations that make electrons heavier are left out."], "structure": {"cell": {"a": 4.799, "b": 20.461, "c": 7.526}, "sites": [["La", "4c", 0, 0.0496, 0.25], ["La", "4c", 0, 0.8415, 0.25], ["Ag", "8f", 0, 0.3056, 0.5573], ["Sn", "4c", 0, 0.2201, 0.25], ["Sn", "8f", 0, 0.4344, 0.0594]], "relaxed_in": "r²SCAN", "starting_structure": "a calculated one from the Alexandria database"}, "values": {"plasma_frequency_eV": 2.34, "rms_fermi_velocity_1e5_m_per_s": 4.48, "resistivity_times_mean_free_path_1e-16_ohm_m2": 43.7, "lowest_plasma_frequency_eV": 1.59, "highest_plasma_frequency_eV": 2.72, "resistivity_times_mean_free_path_along_best_axis_1e-16_ohm_m2": 32.6, "resistivity_times_mean_free_path_along_worst_axis_1e-16_ohm_m2": 93.8}, "ground_state": {"method": "r²SCAN", "program": "dft", "energy_above_hull_meV_per_atom": 9, "magnetic_order": "none"}, "notes_on_the_results": {"notes": ["The plasma frequency is 2.72 eV along a, 2.55 along c and 1.59 along b, with a root mean square of 2.34. On their own k-mesh, these sums have 0.28 states per eV and atom at the Fermi level.", "The resistivity times λ is 32.6 × 10⁻¹⁶ Ω m² along a, 36.5 along c and 93.8 along b, with a harmonic mean of 43.7."]}, "run_times": {"this_property": ["r²SCAN single point with band energies, 8 runs (14 atoms, 120 k-points): from 14 s (bands at 51 k-points) to 83 s (bands at 910 k-points) on 16 vCPUs (AMD EPYC), summing to 6.5 min.", "BoltzTraP2, band interpolation and Boltzmann transport, 4 runs (14 atoms): from 3 s (6 bands, 51 irreducible k-points) to 17 s (7 bands, 1,820 irreducible k-points) on 4 vCPUs (AMD EPYC), summing to 28 s.", "Together these used 1.8 vCPU-hours."]}}